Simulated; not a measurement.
{"material": "amorphous Hf₆₇La₂₃Ba₁₀ oxide", "family": "amorphous high-κ oxides", "design": {"base": "Hf", "second": "Ba", "second_percent": 10, "third": "La", "third_percent": 23, "fourth": null, "fourth_percent": 0, "nitrogen": 0}, "nominal_atomic_percent": {"Ba": 3.59, "Hf": 24.06, "La": 8.26, "O": 64.09}, "method": "One cell of this glass, which learned potentials quenched from the melt and DFT then relaxed. One cell's values scatter about the glass's. Springs kept the hot anions from pairing. So fast a quench leaves more disorder than a real glass has, and the composition may really crystallise or unmix. VASP then calculated the cells in r²SCAN+rVV10 at one k-point, without spin. A cell counts as relaxed if no force is over 0.15 eV/Å. A learned potential proposes how the ions follow a strain or a field, and directions in which it slides are pinned. That can leave one cell's modulus a fifth too high. The moduli are Voigt's averages, an upper bound. Neighbours are counted within 1.32 times the cation's usual distance to its three nearest anions, and their means are over the cations. The mean bond length averages each kind of bond's median. The formation energy is from the elements' crystals and molecules, whose runs had their own cutoff and k-meshes, with no correction. The electrons' responses are plain r²SCAN's. The spectrum is of independent electrons on a finer mesh, with the empty bands raised by HSE06's shift. Tauc's line is fitted where α is 30,000 to 200,000 per cm, and no gap is given where it ends well below the cells' lowest transitions. The index is at 633 nm, from ε∞ in a finite field, with that spectrum's dispersion.", "check_against_measurements": {"summary": "Against measurements on dense films and bulk glasses of oxides and oxynitrides, this method's mean error, and its root-mean-square error in a change, were: density 1% low and 5% (45 cases); Young's modulus 18% low and 21% (29 cases); index 1% high and 3% (34 cases); dielectric constant κ 3% low and 37% (76 cases); Tauc gap 13% low and 23% (31 cases, and 1 with no value). Over amorphous materials of all sorts, they were 1% high and 2% for 50 bond lengths, and 1% high and 13% for 53 coordination numbers. No formation energy or thermal conductivity was compared.", "properties": {"density": {"bar": "met", "least_change_taken_as_resolved": "12%"}, "Young's modulus": {"bar": "missed, with an error in a change of 21% (23% among films), against a bar of 11% and 64% for predicting no change", "least_change_taken_as_resolved": "26%"}, "refractive index": {"bar": "missed, with an error in a change of 4.1% among films, against a bar of 3.5% and 19% for predicting no change", "least_change_taken_as_resolved": "7%"}, "dielectric constant κ": {"bar": "missed, with an error in a change of 37% (45% among films), against a bar of 15% and 90% for predicting no change", "least_change_taken_as_resolved": "57%"}, "Tauc gap": {"bar": "missed, with an error in a change of 23%, against a bar of 9% and 39% for predicting no change", "least_change_taken_as_resolved": "26%"}, "mean bond length": {"bar": "missed, with an error in a change of 2.7% among films, against a bar of 2% and 22% for predicting no change", "least_change_taken_as_resolved": "4%"}, "mean coordination number": {"bar": "missed, with an error in a change of 13% (15% among films), against a bar of 10% and 69% for predicting no change", "least_change_taken_as_resolved": "17%"}}}, "atoms_in_the_cell": {"Ba": 4, "Hf": 24, "La": 8, "O": 64}, "density_g_per_cm3": 7.954, "youngs_modulus_gpa": 100.874, "mean_coordination": 6.417, "mean_bond_length_angstrom": 2.275, "formation_energy_ev_per_atom": -3.71, "static_dielectric_constant": 17.984, "refractive_index": 2.01, "tauc_gap_ev": 5.592, "bulk_modulus_gpa": 97.96, "shear_modulus_gpa": 37.969, "electronic_dielectric_constant": 3.932, "hse06_gap_between_levels_at_gamma_ev": 5.466, "failures": [], "structure_from_the_learned_potential": {"cubic_cell_side_angstrom": 11.336, "positions_angstrom": {"Ba": [[9.233, 2.525, 8.174], [5.149, 1.479, 6.707], [9.291, 7.747, 0.977], [1.628, 7.681, 7.691]], "Hf": [[4.457, 4.274, 4.728], [4.21, 3.913, 1.605], [6.638, 8.979, 6.69], [6.72, 5.841, 2.706], [0.329, 1.756, 11.291], [1.009, 8.439, 3.688], [9.253, 7.765, 4.952], [3.829, 7.364, 3.942], [3.079, 5.454, 10.373], [6.672, 9.307, 3.446], [5.833, 1.144, 2.87], [8.292, 0.385, 5.183], [5.097, 8.286, 0.658], [5.455, 6.173, 7.328], [8.726, 6.683, 8.145], [6.828, 5.101, 10.732], [5.431, 10.099, 9.303], [7.772, 3.517, 4.633], [10.749, 5.473, 10.309], [10.933, 5.093, 5.446], [11.258, 10.939, 5.989], [7.443, 10.671, 0.465], [2.838, 4.296, 7.393], [3.357, 10.251, 4.835]], "La": [[5.398, 1.95, 10.499], [1.98, 0.71, 8.482], [10.439, 11.018, 2.34], [1.641, 1.941, 4.256], [9.79, 10.076, 9.032], [2.916, 11.06, 1.33], [8.599, 3.061, 1.173], [0.854, 5.026, 2.174]], "O": [[11.09, 3.665, 11.301], [7.185, 6.931, 6.444], [10.133, 0.558, 4.461], [4.09, 9.711, 10.891], [5.606, 2.705, 4.142], [8.22, 10.041, 2.371], [9.992, 7.421, 9.552], [7.912, 7.465, 3.414], [11.284, 6.362, 0.68], [3.062, 3.626, 3.253], [6.321, 4.164, 1.472], [3.219, 11.133, 6.523], [4.807, 4.347, 10.75], [2.459, 8.389, 5.296], [3.054, 9.072, 2.926], [2.05, 6.681, 3.311], [5.685, 10.248, 1.815], [3.735, 7.002, 11.33], [9.273, 4.108, 5.824], [8.749, 5.283, 11.294], [0.298, 9.113, 2.014], [7.96, 1.831, 3.461], [0.481, 10.027, 7.727], [1.154, 5.144, 6.667], [5.461, 7.797, 2.693], [6.917, 1.21, 1.104], [7.64, 1.998, 6.116], [6.421, 11.212, 4.345], [2.725, 3.078, 8.84], [3.092, 3.117, 5.792], [0.211, 3.814, 4.086], [6.446, 5.047, 4.636], [0.732, 1.332, 6.432], [2.094, 0.837, 10.846], [8.234, 8.718, 7.957], [7.329, 3.187, 10.265], [4.616, 5.515, 2.971], [8.413, 4.636, 3.016], [6.311, 10.705, 7.473], [9.263, 10.121, 11.252], [9.973, 6.774, 6.522], [8.003, 9.459, 5.151], [4.355, 0.42, 9.065], [4.418, 1.924, 1.394], [9.668, 4.961, 8.637], [3.875, 0.453, 3.575], [5.154, 8.932, 5.002], [4.11, 6.177, 5.615], [9.91, 1.259, 0.777], [6.837, 0.09, 10.007], [10.704, 9.106, 4.871], [11.041, 1.045, 9.518], [3.695, 5.914, 8.418], [6.851, 5.927, 8.878], [1.018, 1.169, 1.918], [1.27, 5.712, 9.546], [1.347, 10.651, 4.36], [5.234, 8.263, 8.0], [9.407, 11.24, 6.866], [6.527, 6.678, 0.736], [6.581, 9.025, 10.836], [10.775, 6.656, 4.025], [2.523, 4.36, 0.644], [5.045, 4.216, 6.936]]}}, "structure_relaxed_by_dft": {"cubic_cell_side_angstrom": 11.331, "positions_angstrom": {"Ba": [[9.218, 2.516, 8.17], [5.156, 1.474, 6.715], [9.225, 7.734, 0.935], [1.612, 7.659, 7.684]], "Hf": [[4.452, 4.264, 4.736], [4.198, 3.915, 1.61], [6.64, 8.967, 6.685], [6.712, 5.835, 2.711], [0.321, 1.769, 11.292], [1.055, 8.47, 3.635], [9.27, 7.775, 4.906], [3.835, 7.338, 3.937], [3.064, 5.451, 10.377], [6.667, 9.3, 3.452], [5.807, 1.143, 2.874], [8.289, 0.388, 5.17], [5.099, 8.279, 0.679], [5.453, 6.172, 7.334], [8.717, 6.68, 8.125], [6.798, 5.086, 10.723], [5.442, 10.08, 9.301], [7.77, 3.512, 4.622], [10.72, 5.485, 10.307], [10.918, 5.109, 5.444], [11.254, 10.922, 5.97], [7.441, 10.67, 0.474], [2.832, 4.285, 7.392], [3.389, 10.235, 4.854]], "La": [[5.376, 1.918, 10.517], [1.972, 0.701, 8.483], [10.43, 11.017, 2.336], [1.632, 1.938, 4.258], [9.783, 10.078, 9.024], [2.825, 10.987, 1.364], [8.581, 3.064, 1.171], [0.829, 5.031, 2.177]], "O": [[11.059, 3.682, 11.317], [7.186, 6.925, 6.444], [10.143, 0.574, 4.457], [4.099, 9.704, 10.894], [5.621, 2.708, 4.151], [8.224, 10.028, 2.378], [9.977, 7.413, 9.55], [7.915, 7.46, 3.406], [11.241, 6.388, 0.69], [3.054, 3.634, 3.266], [6.315, 4.165, 1.476], [3.234, 11.102, 6.551], [4.789, 4.34, 10.759], [2.441, 8.371, 5.266], [3.126, 9.071, 2.94], [2.065, 6.704, 3.237], [5.693, 10.233, 1.825], [3.734, 6.992, 0.01], [9.254, 4.131, 5.827], [8.725, 5.281, 11.273], [0.533, 9.286, 1.934], [7.957, 1.818, 3.459], [0.475, 10.004, 7.71], [1.162, 5.156, 6.648], [5.48, 7.771, 2.707], [6.903, 1.206, 1.11], [7.639, 2.001, 6.112], [6.414, 11.202, 4.352], [2.705, 3.062, 8.845], [3.098, 3.093, 5.804], [0.199, 3.822, 4.088], [6.443, 5.047, 4.635], [0.738, 1.313, 6.436], [2.057, 0.786, 10.851], [8.206, 8.706, 7.985], [7.311, 3.177, 10.262], [4.613, 5.505, 2.976], [8.417, 4.639, 3.011], [6.319, 10.693, 7.474], [9.267, 10.116, 11.255], [9.981, 6.811, 6.504], [8.01, 9.454, 5.153], [4.362, 0.411, 9.06], [4.403, 1.926, 1.414], [9.669, 4.959, 8.616], [3.875, 0.454, 3.597], [5.163, 8.924, 5.01], [4.11, 6.173, 5.617], [9.894, 1.259, 0.762], [6.85, 0.077, 10.002], [10.694, 9.145, 4.743], [11.027, 1.059, 9.508], [3.692, 5.895, 8.425], [6.847, 5.913, 8.871], [0.997, 1.204, 1.926], [1.257, 5.705, 9.55], [1.383, 10.656, 4.372], [5.221, 8.252, 8.003], [9.403, 11.222, 6.851], [6.514, 6.669, 0.732], [6.586, 9.01, 10.846], [10.79, 6.653, 4.005], [2.503, 4.355, 0.652], [5.035, 4.211, 6.935]]}}, "run_times": ["melt and quench on the learned potential PET-MAD-S 1.6 (with VASP's single points, to correct its pressure), 6 runs (97 to 100 atoms): 8,253 to 9,124 s each on 4 vCPUs (AMD EPYC).", "r²SCAN+rVV10 relaxation in VASP, 6 runs (97 to 100 atoms): 469 to 2,163 s each on 16 vCPUs (AMD EPYC, Intel Xeon).", "r²SCAN response to a field in VASP, 4 runs (98 to 100 atoms): 1,581 to 5,812 s each on 16 vCPUs (AMD EPYC, Intel Xeon).", "r²SCAN+rVV10 force constants in VASP, 4 runs (98 to 100 atoms): 1,235 to 1,887 s each on 16 vCPUs (AMD EPYC).", "r²SCAN+rVV10 elastic constants in VASP, 6 runs (97 to 100 atoms): 2,081 to 6,362 s each on 16 vCPUs (AMD EPYC).", "HSE06 levels in VASP, 4 runs (98 to 100 atoms): 406 to 781 s each on 16 vCPUs (AMD EPYC).", "r²SCAN optical spectrum in VASP, 4 runs (98 to 100 atoms): 1,144 to 1,512 s each on 16 vCPUs (AMD EPYC, Intel Xeon)."]}